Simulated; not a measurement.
{"formula": "Er3GaS6", "space_group": "Cmc2_1", "property": "orbital make-up of the electronic states", "method": {"name": "r²SCAN, with Löwdin's projections of the states", "program": "our DFT code", "known_error": "In our tests on 61 crystals, our DFT code and VASP agreed within 0.05 eV on a centre and 1 point on a share nine times in ten, but another choice of orbitals often changes a share by 10 to 60% of itself, and typically moves a centre by 0.1 eV, or by 0.3 for an early metal's d and 0.7 for a metal's p."}, "notes": ["Our DFT code projects the states on free atoms' orbitals, made orthogonal by Löwdin's method, and our own script averages over energy, so counts and shares are approximate.", "A shell's centre is the mean energy of the middle 80% of its filled states, over all its element's atoms, and its marks are the means around their 10% and 90% points. Its count includes its share of the bonds, so a formally empty shell has one too.", "Energies are from the valence-band top, and states are counted down to −17 eV. A shell may have gaps between its marks, so its centre is a mean and needn't be a level. Weight in a distant band can pull a mark far out, and the centre too.", "The shares of the highest filled and the lowest empty state are means over any states that are degenerate with them. Those within 0.3 eV can differ, since a flatter band nearby can outweigh that state.", "The rest of the states lies in shells that aren't named, such as most elements' outer s, or in no orbital, as between the atoms. Most metals' empty p shells aren't projected on, so their neighbours' counts and shares take in part of that weight.", "The d shell of Er is wide enough to take in part of the neighbours' states, so its weight in the filled states can be too high.", "The remaining notes are on the crystal's structure and ground state.", "Er is calculated as trivalent, with its 4f electrons held in the core, so their moment and levels are left out. Its PAW file is pslibrary's, regenerated with an added f projector that was set by agreement with VASP.", "The gap in r²SCAN is usually too narrow, but the 4f levels that are left out, above all Pr's and Tb's, can really lie inside a wide gap, and make the real one narrower still."], "values": {"filled_shells": {"Er 5d": {"electrons_per_atom": 1.8, "centre_eV": null, "lower_mark_eV": null, "upper_mark_eV": -0.9}, "Ga 4s": {"electrons_per_atom": 0.9, "centre_eV": -7.67, "lower_mark_eV": -13.1, "upper_mark_eV": -4.5}, "Ga 4p": {"electrons_per_atom": 1.7, "centre_eV": null, "lower_mark_eV": null, "upper_mark_eV": -1.8}, "S 3p": {"electrons_per_atom": 4.7, "centre_eV": -2.11, "lower_mark_eV": -4.1, "upper_mark_eV": -0.6}}, "shares_within_0.3_eV_of_the_valence_band_top_percent": {"S 3p": 90, "Er 5d": 8, "the rest": 2}, "shares_within_0.3_eV_of_the_conduction_band_bottom_percent": {"Er 5d": 64, "Ga 4s": 11, "S 3p": 10, "Ga 4p": 3, "the rest": 11}, "shares_of_the_highest_filled_state_percent": {"S 3p": 95, "Er 5d": 4, "the rest": 2}, "shares_of_the_lowest_empty_state_percent": {"Er 5d": 59, "Ga 4s": 17, "S 3p": 11, "Ga 4p": 2, "the rest": 11}}, "structure": {"cell": {"a": 10.581, "b": 13.147, "c": 6.39}, "sites": [["Er", "4a", 0, 0.0975, 0], ["Er", "8b", 0.1849, 0.4006, 0.09], ["Ga", "4a", 0, 0.2987, 0.6259], ["S", "4a", 0, 0.2826, 0.2739], ["S", "4a", 0, 0.4596, 0.7726], ["S", "8b", 0.1659, 0.232, 0.8067], ["S", "8b", 0.1628, 0.0311, 0.2936]], "relaxed_in": "r²SCAN", "starting_structure": "a measured one from the Crystallography Open Database"}, "ground_state": {"method": "r²SCAN", "program": "our DFT code", "energy_above_hull_meV_per_atom": 0, "magnetic_order_without_4f_moments": "none"}, "notes_on_the_results": {"notes": ["Part of Er 5d lies far down, among the s bands, which pull its lower mark down to −11.7 eV, and can pull its centre too, which comes out at −3.51 eV, so neither is given as a value.", "Part of Ga 4p lies far down, among the s bands, which pull its lower mark down to −12.2 eV, and can pull its centre too, which comes out at −6.18 eV, so neither is given as a value."]}, "run_times": {"this_property": ["Our DFT code, r²SCAN single point with density of states (20 atoms, 36 k-points, 441-point k-mesh for the density of states): 63 s on 16 vCPUs (AMD EPYC)."]}}